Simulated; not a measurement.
{"material": "MoSi₂ on CdSe(0001)", "family": "semiconductors under one contact", "design": {"semiconductor": "CdSe", "face": "(0001)", "contact": "MoSi2"}, "name": "MoSi₂ on CdSe(0001)", "semiconductor": "CdSe", "semiconductor_face": "(0001)", "contact": "MoSi2", "contact_structure": "MoSi₂ type", "contact_space_group": "I4/mmm", "spin": "none, so any magnetic order is left out", "terminating_element": null, "segregated_element": null, "method": "Periodic cells of alternating semiconductor and contact, each with two interfaces and its own orientation of the contact, which takes the strain. The learned potential PET-MAD chose each cell's endings and arrangement. Our DFT code then relaxed all but the semiconductor's middle in r²SCAN (PAW, 480 eV). A barrier joins r²SCAN's Fermi level to the bulk's HSE06 band edges through the electrostatic potential in that middle, with spin–orbit coupling in the valence edge. It is the named face's, and the interface energy is the mean of that face's and the opposite one's. The interface energy is against the bulk semiconductor and the strained contact, whose strain energy is the learned potential's, at the chemical potentials given, which are in the middle of any range that is left free, and against the pure element for any added atoms. That with no reservoir has each cell at the potentials that favour it least, of those that the two crystals allow. A relaxation has settled once its forces are under 0.12 eV/Å and the next step promises under 0.03 eV, or once they are under 0.35 eV/Å and two steps have gained under 0.03 eV.", "check_against_measurements": {"summary": "The calculated electron barriers were compared with 84 published values, for cleanly laid metals and a few silicides on 16 semiconductors, and their difference between two semiconductors under one contact was 0.42 eV off (root mean square), or 0.38 eV without two partly finished cases. Diamond, SiC, GaN and ZnO were then set aside, as their barriers had been 0.6 to 1.2 eV off in separate checks of changing the contact, and on the other eleven it was 0.30 eV off, against 0.58 eV for predicting none, with barriers that were 0.16 eV too low on average, and nearly 0.4 eV on ZnS, ZnTe and CdTe. The difference between two contacts on one III–V crystal was worse than predicting none, and so was that between two nitrides or other such compounds on Si or Ge. On Ge, counting a later comparison, six of the seven contacts that were calculated under 0.35 eV measure 0.49 to 0.60. The ordered alloys, InAs, GaSb, AlSb, AlP, BP, BAs, BeTe, CdSe, the polar faces of CdS, compound contacts on any of these but Si and Ge, hole barriers, interface energies and the effect of changing the face are unchecked.", "properties": {"electron barrier": {"bar": "missed, with an error in a change of 0.42 eV, against a bar of 0.40 and 1.50 for predicting no change, once two partly finished cases are counted", "least_change_taken_as_resolved": "0.45 eV"}}, "failed": {"a barrier's change between two contacts on one III–V crystal": "an error in a change of 0.22 eV, against a bar of 0.40 and 0.17 for predicting no change", "a barrier's change between two nitrides or other such compounds on Si or Ge": "an error in a change of 0.36 eV, against a bar of 0.40 and 0.26 for predicting no change"}}, "notes": ["on this polar face the barrier is rough, as the potential's slope in the semiconductor's middle is followed in a straight line to the face", "every interface is clean and at 0 K; the search lets the outer 3 to 4 Å of each crystal mix, which for a reactive metal can take up most or all of the contact, as that may be only 11 Å thick", "the search is short and can miss the lowest arrangement, and the barriers have no image lowering or band bending", "the k-mesh is shifted to leave out the zone's centre, so states at a band's very edge aren't sampled; a negative barrier means that the Fermi level lies in the band, and its size is rough", "VASP supplied the band edges' small steps from the k-mesh to the true extrema, and the spin–orbit shift", "the search could add or remove outer atoms, so the element that meets the contact needn't be the one that usually ends this face"], "caution": "Some of these results are doubtful; see the notes after them.", "electron_barrier_eV": -0.19, "hole_barrier_eV": 1.6, "hse06_band_gap_eV": 1.41, "interface_energy_J_per_m2": 1.66, "interface_energy_with_no_reservoir_J_per_m2": 2.39, "values_are": "means over the cells", "cells_without_a_result": 0, "barrier_standard_error_eV": 0.11, "barrier_standard_error_is": "from these cells' scatter", "chemical_potentials_against_the_elements_eV": {"Cd": -0.76, "Se": -0.76, "Mo": -0.71, "Si": -0.35}, "cells": [{"contact_face": "(001)", "contact_strains_percent": [-0.3, -4.0], "area_angstrom2": 98.1, "formula": "Cd42Mo40Se49Si70", "electron_barrier_eV": -0.39, "hole_barrier_eV": 1.81, "interface_energy_J_per_m2": 1.78, "rough_electron_barrier_at_the_opposite_face_eV": 0.24, "k_mesh": [4, 2, 1], "largest_force_eV_per_angstrom": 0.085, "relaxation_settled": true, "thickest_mixed_layer_angstrom": 0.0, "contact_atoms": 110, "contact_atoms_over_3.6_angstrom_from_the_semiconductors": 83, "structure_from_the_learned_potential": {"lattice_angstrom": [[-8.692, 0.0, 0.0], [2.173, -11.292, 0.0], [2.602, 4.668, 41.444]], "species": ["Si", "Si", "Si", "Si", "Si", "Si", "Si", "Si", "Si", "Si", "Mo", "Mo", "Mo", "Mo", "Mo", "Mo", "Mo", "Mo", "Mo", "Mo", "Si", "Si", "Si", "Si", "Si", "Si", "Si", "Si", "Si", "Si", "Se", "Se", "Se", "Se", "Se", "Se", "Cd", "Cd", "Cd", "Cd", "Cd", "Cd", "Se", "Se", "Se", "Se", "Se", "Se", "Cd", "Cd", "Cd", "Cd", "Cd", "Cd", "Se", "Se", "Se", "Se", "Se", "Se", "Cd", "Cd", "Cd", "Cd", "Cd", "Cd", "Se", "Se", "Se", "Se", "Se", "Se", "Cd", "Cd", "Cd", "Cd", "Cd", "Cd", "Se", "Se", "Se", "Se", "Se", "Se", "Cd", "Cd", "Cd", "Cd", "Cd", "Cd", "Se", "Se", "Se", "Se", "Se", "Se", "Cd", "Cd", "Cd", "Cd", "Cd", "Cd", "Se", "Se", "Se", "Se", "Se", "Se", "Cd", "Cd", "Cd", "Cd", "Cd", "Cd", "Se", "Se", "Se", "Se", "Se", "Se", "Se", "Mo", "Mo", "Mo", "Mo", "Mo", "Mo", "Mo", "Mo", "Mo", "Mo", "Si", "Si", "Si", "Si", "Si", "Si", "Si", "Si", "Si", "Si", "Si", "Si", "Si", "Si", "Si", "Si", "Si", "Si", "Si", "Si", "Mo", "Mo", "Mo", "Mo", "Mo", "Mo", "Mo", "Mo", "Mo", "Mo", "Si", "Si", "Si", "Si", "Si", "Si", "Si", "Si", "Si", "Si", "Si", "Si", "Si", "Si", "Si", "Si", "Si", "Si", "Si", "Si", "Mo", "Mo", "Mo", "Mo", "Mo", "Mo", "Mo", "Mo", "Mo", "Mo", "Si", "Si", "Si", "Si", "Si", "Si", "Si", "Si", "Si", "Si"], "cartesian_positions_angstrom": [[-1.38, -5.368, -17.491], [-5.726, -5.368, -17.491], [-5.758, -9.895, -17.453], [-1.412, -9.895, -17.453], [0.778, -7.635, -17.458], [-3.568, -7.635, -17.458], [-5.757, -0.853, -17.442], [-1.411, -0.853, -17.442], [-3.568, -3.106, -17.444], [-7.914, -3.106, -17.443], [-1.395, -7.617, -16.241], [-5.742, -7.617, -16.241], [-3.547, -5.368, -16.234], [0.799, -5.368, -16.234], [-5.741, -3.127, -16.22], [-1.394, -3.127, -16.22], [0.756, -9.898, -16.175], [-3.59, -9.898, -16.175], [-7.935, -0.841, -16.151], [-3.589, -0.841, -16.151], [-3.565, -7.58, -14.85], [0.781, -7.58, -14.85], [-1.353, -5.384, -14.851], [-5.699, -5.384, -14.851], [-1.427, -9.808, -14.816], [-5.773, -9.808, -14.816], [-1.426, -0.907, -14.794], [-7.915, -3.142, -14.808], [-5.772, -0.906, -14.794], [-3.569, -3.142, -14.808], [-1.474, -9.298, -12.506], [-5.82, -9.297, -12.506], [-1.258, -5.475, -12.491], [-5.604, -5.475, -12.491], [-1.454, -1.43, -12.459], [-5.8, -1.43, -12.459], [-7.693, -3.751, -12.201], [-3.347, -3.75, -12.201], [0.675, -7.615, -12.148], [-3.671, -7.615, -12.148], [-3.618, -0.323, -11.405], [-7.964, -0.323, -11.406], [-2.423, -3.757, -9.507], [-6.769, -3.757, -9.507], [0.177, -7.482, -9.459], [-4.169, -7.482, -9.459], [-2.134, -11.289, -8.946], [-6.48, -11.289, -8.946], [-6.358, -8.66, -8.424], [-0.185, -4.995, -8.456], [-2.012, -8.66, -8.424], [-4.531, -4.995, -8.456], [-6.489, -1.412, -8.364], [-2.143, -1.412, -8.364], [-6.519, -8.782, -5.757], [0.0, -5.018, -5.757], [-2.173, -8.782, -5.757], [-4.346, -5.018, -5.757], [-6.519, -1.255, -5.757], [-2.173, -1.255, -5.757], [-4.346, -7.528, -4.877], [-6.519, -3.764, -4.877], [0.0, -7.528, -4.877], [-2.173, -3.764, -4.877], [-4.346, 0.0, -4.877], [0.0, 0.0, -4.877], [-4.346, -7.528, -2.212], [-6.519, -3.764, -2.212], [0.0, -7.528, -2.212], [-2.173, -3.764, -2.212], [-4.346, 0.0, -2.212], [0.0, 0.0, -2.212], [-6.519, -8.782, -1.332], [0.0, -5.018, -1.332], [-2.173, -8.782, -1.332], [-4.346, -5.018, -1.332], [-6.519, -1.255, -1.332], [-2.173, -1.255, -1.332], [-6.519, -8.782, 1.332], [0.0, -5.018, 1.332], [-2.173, -8.782, 1.332], [-4.346, -5.018, 1.332], [-6.519, -1.255, 1.332], [-2.173, -1.255, 1.332], [-4.346, -7.528, 2.212], [-6.519, -3.764, 2.212], [0.0, -7.528, 2.212], [-2.173, -3.764, 2.212], [-4.346, 0.0, 2.212], [0.0, 0.0, 2.212], [-4.346, -7.528, 4.877], [-6.519, -3.764, 4.877], [0.0, -7.528, 4.877], [-2.173, -3.764, 4.877], [-4.346, 0.0, 4.877], [0.0, 0.0, 4.877], [-6.519, -8.782, 5.757], [0.0, -5.018, 5.757], [-2.173, -8.782, 5.757], [-4.346, -5.018, 5.757], [-6.519, -1.255, 5.757], [-2.173, -1.255, 5.757], [-6.299, -8.755, 8.454], [-0.117, -5.029, 8.509], [-2.0, -8.79, 8.437], [-4.418, -4.98, 8.461], [-6.651, -1.268, 8.417], [-2.298, -1.194, 8.405], [-6.63, -11.252, 9.241], [-6.644, -3.754, 9.309], [-2.327, -11.276, 9.255], [-4.106, -7.467, 9.311], [-2.267, -3.668, 9.298], [0.193, -7.553, 9.287], [-0.866, -0.195, 11.842], [-5.229, -0.252, 11.856], [-2.913, -3.091, 11.924], [0.964, -7.583, 11.933], [-3.074, -7.608, 11.96], [-7.601, -3.044, 11.961], [-5.33, -5.259, 12.002], [-3.128, -0.835, 13.462], [-7.489, -0.84, 13.465], [-3.236, -5.22, 13.52], [-7.4, -5.252, 13.523], [-5.287, -7.355, 13.533], [-5.356, -3.072, 13.53], [-3.124, -9.681, 13.552], [1.194, -9.671, 13.556], [-0.965, -2.88, 13.571], [-0.985, -7.489, 13.6], [-0.972, -5.214, 14.662], [-5.31, -9.731, 14.668], [-0.966, -9.729, 14.709], [-5.298, -0.729, 14.739], [-0.956, -0.7, 14.772], [-3.159, -2.968, 14.797], [-7.474, -2.977, 14.814], [1.211, -7.463, 14.832], [-3.166, -7.46, 14.843], [-5.318, -5.214, 14.848], [-3.137, -0.701, 16.076], [-7.477, -0.7, 16.077], [-3.142, -9.747, 16.085], [1.208, -9.735, 16.087], [-0.97, -2.966, 16.096], [-7.512, -5.223, 16.11], [-3.124, -5.211, 16.11], [-0.975, -7.47, 16.112], [-5.315, -2.964, 16.109], [-5.32, -7.486, 16.122], [-3.15, -7.471, 17.45], [-3.142, -2.959, 17.429], [-5.319, -5.218, 17.434], [1.202, -7.471, 17.449], [-0.97, -9.742, 17.419], [-5.311, -0.707, 17.416], [-7.486, -2.961, 17.43], [-0.973, -5.214, 17.433], [-5.314, -9.74, 17.416], [-0.964, -0.7, 17.421], [-3.14, -9.734, 18.711], [-3.144, -5.219, 18.726], [-5.318, -7.479, 18.729], [1.205, -9.736, 18.711], [-3.137, -0.699, 18.709], [-5.314, -2.959, 18.722], [-7.491, -5.219, 18.726], [-0.973, -7.479, 18.724], [-7.484, -0.702, 18.71], [-0.968, -2.957, 18.717], [-3.146, -7.478, 20.056], [-3.14, -2.959, 20.047], [-5.319, -5.22, 20.056], [1.199, -7.479, 20.056], [-0.969, -9.735, 20.041], [-5.311, -0.7, 20.041], [-7.488, -2.96, 20.047], [-0.973, -5.219, 20.051], [-5.314, -9.737, 20.042], [-0.965, -0.7, 20.04], [-3.148, -5.222, 21.349], [-3.138, -0.7, 21.329], [-5.315, -2.964, 21.332], [-7.494, -5.222, 21.349], [-0.975, -7.477, 21.352], [-3.143, -9.731, 21.336], [-7.484, -0.7, 21.33], [-0.969, -2.964, 21.332], [-5.321, -7.477, 21.353], [1.204, -9.731, 21.336], [-3.15, -7.48, 22.675], [-3.14, -2.962, 22.653], [-5.323, -5.219, 22.67], [1.196, -7.48, 22.675], [-0.968, -9.732, 22.658], [-5.305, -0.7, 22.646], [-7.487, -2.963, 22.653], [-0.977, -5.219, 22.669], [-5.314, -9.732, 22.659], [-0.959, -0.7, 22.646]]}, "structure_relaxed_in_r2scan": {"lattice_angstrom": [[-8.692, 0.0, 0.0], [2.173, -11.292, 0.0], [2.605, 4.663, 41.462]], "species": ["Si", "Si", "Si", "Si", "Si", "Si", "Si", "Si", "Si", "Si", "Mo", "Mo", "Mo", "Mo", "Mo", "Mo", "Mo", "Mo", "Mo", "Mo", "Si", "Si", "Si", "Si", "Si", "Si", "Si", "Si", "Si", "Si", "Se", "Se", "Se", "Se", "Se", "Se", "Cd", "Cd", "Cd", "Cd", "Cd", "Cd", "Se", "Se", "Se", "Se", "Se", "Se", "Cd", "Cd", "Cd", "Cd", "Cd", "Cd", "Se", "Se", "Se", "Se", "Se", "Se", "Cd", "Cd", "Cd", "Cd", "Cd", "Cd", "Se", "Se", "Se", "Se", "Se", "Se", "Cd", "Cd", "Cd", "Cd", "Cd", "Cd", "Se", "Se", "Se", "Se", "Se", "Se", "Cd", "Cd", "Cd", "Cd", "Cd", "Cd", "Se", "Se", "Se", "Se", "Se", "Se", "Cd", "Cd", "Cd", "Cd", "Cd", "Cd", "Se", "Se", "Se", "Se", "Se", "Se", "Cd", "Cd", "Cd", "Cd", "Cd", "Cd", "Se", "Se", "Se", "Se", "Se", "Se", "Se", "Mo", "Mo", "Mo", "Mo", "Mo", "Mo", "Mo", "Mo", "Mo", "Mo", "Si", "Si", "Si", "Si", "Si", "Si", "Si", "Si", "Si", "Si", "Si", "Si", "Si", "Si", "Si", "Si", "Si", "Si", "Si", "Si", "Mo", "Mo", "Mo", "Mo", "Mo", "Mo", "Mo", "Mo", "Mo", "Mo", "Si", "Si", "Si", "Si", "Si", "Si", "Si", "Si", "Si", "Si", "Si", "Si", "Si", "Si", "Si", "Si", "Si", "Si", "Si", "Si", "Mo", "Mo", "Mo", "Mo", "Mo", "Mo", "Mo", "Mo", "Mo", "Mo", "Si", "Si", "Si", "Si", "Si", "Si", "Si", "Si", "Si", "Si"], "cartesian_positions_angstrom": [[-1.378, -5.373, -17.476], [-5.724, -5.374, -17.476], [-5.752, -9.878, -17.436], [-1.406, -9.877, -17.435], [0.777, -7.636, -17.432], [-3.569, -7.636, -17.433], [-5.751, -0.871, -17.428], [-1.405, -0.871, -17.427], [-3.582, -3.107, -17.43], [-7.928, -3.106, -17.43], [-1.396, -7.62, -16.194], [-5.742, -7.621, -16.195], [-3.549, -5.36, -16.218], [0.797, -5.36, -16.218], [-5.755, -3.134, -16.196], [-1.408, -3.133, -16.197], [0.766, -9.928, -16.147], [-3.58, -9.929, -16.147], [-7.927, -0.824, -16.113], [-3.58, -0.823, -16.112], [-3.57, -7.582, -14.812], [0.778, -7.578, -14.812], [-1.341, -5.382, -14.823], [-5.688, -5.388, -14.824], [-1.415, -9.794, -14.789], [-5.759, -9.795, -14.789], [-1.412, -0.968, -14.771], [-7.954, -3.11, -14.774], [-5.759, -0.968, -14.772], [-3.605, -3.108, -14.774], [-1.465, -9.326, -12.519], [-5.812, -9.328, -12.519], [-1.289, -5.482, -12.473], [-5.635, -5.483, -12.473], [-1.432, -1.444, -12.465], [-5.778, -1.445, -12.466], [-7.736, -3.745, -12.237], [-3.391, -3.745, -12.237], [0.685, -7.588, -12.191], [-3.662, -7.589, -12.191], [-3.594, -0.349, -11.42], [-7.94, -0.35, -11.42], [-2.422, -3.747, -9.488], [-6.768, -3.747, -9.488], [0.18, -7.481, -9.458], [-4.166, -7.481, -9.458], [-2.137, -11.276, -8.964], [-6.483, -11.276, -8.964], [-6.352, -8.65, -8.44], [-0.194, -4.992, -8.474], [-2.006, -8.649, -8.44], [-4.54, -4.992, -8.474], [-6.49, -1.395, -8.373], [-2.144, -1.395, -8.373], [-6.519, -8.782, -5.757], [0.0, -5.018, -5.757], [-2.173, -8.782, -5.757], [-4.346, -5.018, -5.757], [-6.519, -1.255, -5.757], [-2.173, -1.255, -5.757], [-4.346, -7.528, -4.877], [-6.519, -3.764, -4.877], [0.0, -7.528, -4.877], [-2.173, -3.764, -4.877], [-4.346, 0.0, -4.877], [0.0, 0.0, -4.877], [-4.346, -7.528, -2.212], [-6.519, -3.764, -2.212], [0.0, -7.528, -2.212], [-2.173, -3.764, -2.212], [-4.346, 0.0, -2.212], [0.0, 0.0, -2.212], [-6.519, -8.782, -1.332], [0.0, -5.018, -1.332], [-2.173, -8.782, -1.332], [-4.346, -5.018, -1.332], [-6.519, -1.255, -1.332], [-2.173, -1.255, -1.332], [-6.519, -8.782, 1.332], [0.0, -5.018, 1.332], [-2.173, -8.782, 1.332], [-4.346, -5.018, 1.332], [-6.519, -1.255, 1.332], [-2.173, -1.255, 1.332], [-4.346, -7.528, 2.212], [-6.519, -3.764, 2.212], [0.0, -7.528, 2.212], [-2.173, -3.764, 2.212], [-4.346, 0.0, 2.212], [0.0, 0.0, 2.212], [-4.346, -7.528, 4.877], [-6.519, -3.764, 4.877], [0.0, -7.528, 4.877], [-2.173, -3.764, 4.877], [-4.346, 0.0, 4.877], [0.0, 0.0, 4.877], [-6.519, -8.782, 5.757], [0.0, -5.018, 5.757], [-2.173, -8.782, 5.757], [-4.346, -5.018, 5.757], [-6.519, -1.255, 5.757], [-2.173, -1.255, 5.757], [-6.297, -8.717, 8.427], [-0.111, -5.009, 8.493], [-1.985, -8.765, 8.414], [-4.43, -4.976, 8.437], [-6.632, -1.261, 8.387], [-2.272, -1.194, 8.384], [-6.596, -11.223, 9.2], [-6.634, -3.736, 9.364], [-2.296, -11.26, 9.222], [-4.108, -7.462, 9.333], [-2.277, -3.672, 9.297], [0.194, -7.528, 9.315], [-0.834, -0.096, 11.77], [-5.213, -0.21, 11.795], [-2.944, -3.083, 11.924], [0.96, -7.553, 11.936], [-3.137, -7.646, 11.932], [-7.606, -3.045, 11.938], [-5.342, -5.263, 11.993], [-3.162, -0.85, 13.432], [-7.478, -0.853, 13.417], [-3.215, -5.269, 13.528], [-7.411, -5.258, 13.532], [-5.315, -7.377, 13.48], [-5.337, -3.051, 13.502], [-3.146, -9.705, 13.553], [1.269, -9.662, 13.551], [-0.97, -2.919, 13.608], [-1.012, -7.413, 13.581], [-0.975, -5.195, 14.715], [-5.294, -9.752, 14.698], [-0.95, -9.708, 14.664], [-5.307, -0.739, 14.731], [-0.97, -0.711, 14.742], [-3.148, -2.992, 14.812], [-7.485, -3.0, 14.821], [1.188, -7.464, 14.827], [-3.183, -7.484, 14.835], [-5.315, -5.221, 14.844], [-3.14, -0.703, 16.067], [-7.489, -0.714, 16.078], [-3.128, -9.76, 16.076], [1.209, -9.742, 16.071], [-0.974, -2.963, 16.092], [-7.504, -5.23, 16.107], [-3.128, -5.227, 16.107], [-0.977, -7.486, 16.096], [-5.318, -2.972, 16.104], [-5.323, -7.491, 16.117], [-3.146, -7.487, 17.445], [-3.148, -2.965, 17.434], [-5.315, -5.229, 17.443], [1.206, -7.482, 17.447], [-0.967, -9.753, 17.411], [-5.314, -0.716, 17.405], [-7.485, -2.965, 17.436], [-0.969, -5.222, 17.444], [-5.309, -9.749, 17.4], [-0.967, -0.702, 17.415], [-3.139, -9.742, 18.719], [-3.139, -5.228, 18.74], [-5.316, -7.482, 18.738], [1.206, -9.742, 18.718], [-3.139, -0.706, 18.716], [-5.315, -2.973, 18.735], [-7.491, -5.23, 18.74], [-0.971, -7.487, 18.732], [-7.487, -0.713, 18.718], [-0.97, -2.967, 18.73], [-3.143, -7.485, 20.074], [-3.142, -2.965, 20.068], [-5.316, -5.226, 20.082], [1.203, -7.486, 20.074], [-0.968, -9.745, 20.06], [-5.312, -0.71, 20.062], [-7.487, -2.967, 20.07], [-0.97, -5.227, 20.073], [-5.313, -9.746, 20.064], [-0.967, -0.708, 20.062], [-3.144, -5.23, 21.391], [-3.14, -0.708, 21.364], [-5.313, -2.973, 21.375], [-7.489, -5.229, 21.391], [-0.97, -7.486, 21.387], [-3.141, -9.738, 21.37], [-7.486, -0.707, 21.363], [-0.967, -2.973, 21.374], [-5.317, -7.487, 21.386], [1.205, -9.737, 21.37], [-3.144, -7.484, 22.709], [-3.139, -2.97, 22.696], [-5.317, -5.229, 22.713], [1.201, -7.485, 22.709], [-0.97, -9.74, 22.696], [-5.307, -0.709, 22.686], [-7.486, -2.971, 22.697], [-0.971, -5.23, 22.712], [-5.317, -9.739, 22.696], [-0.962, -0.709, 22.687]]}}, {"contact_face": "(110)", "contact_strains_percent": [-3.7, -4.0], "area_angstrom2": 49.1, "formula": "Cd21Mo19Se24Si36", "electron_barrier_eV": -0.02, "hole_barrier_eV": 1.43, "interface_energy_J_per_m2": 1.74, "rough_electron_barrier_at_the_opposite_face_eV": -0.29, "k_mesh": [4, 4, 1], "largest_force_eV_per_angstrom": 0.105, "relaxation_settled": true, "thickest_mixed_layer_angstrom": 0.0, "contact_atoms": 55, "contact_atoms_over_3.6_angstrom_from_the_semiconductors": 43, "structure_from_the_learned_potential": {"lattice_angstrom": [[0.0, 7.528, 0.0], [-6.519, -3.764, 0.0], [-0.022, -3.719, 41.176]], "species": ["Si", "Si", "Si", "Mo", "Mo", "Mo", "Si", "Si", "Si", "Si", "Si", "Si", "Mo", "Mo", "Mo", "Si", "Si", "Si", "Se", "Se", "Se", "Cd", "Cd", "Cd", "Se", "Se", "Se", "Cd", "Cd", "Cd", "Se", "Se", "Se", "Cd", "Cd", "Cd", "Se", "Se", "Se", "Cd", "Cd", "Cd", "Se", "Se", "Se", "Cd", "Cd", "Cd", "Se", "Se", "Se", "Cd", "Cd", "Cd", "Se", "Se", "Se", "Cd", "Cd", "Cd", "Se", "Se", "Se", "Mo", "Si", "Si", "Mo", "Mo", "Mo", "Si", "Si", "Si", "Si", "Si", "Si", "Mo", "Mo", "Si", "Si", "Si", "Mo", "Si", "Si", "Si", "Si", "Mo", "Mo", "Mo", "Si", "Si", "Si", "Si", "Si", "Si", "Mo", "Mo", "Mo", "Si", "Si", "Si"], "cartesian_positions_angstrom": [[-1.056, 6.901, -17.771], [-3.229, 3.137, -17.767], [-5.401, -0.627, -17.771], [-1.053, 4.393, -17.802], [-3.226, 0.63, -17.804], [-5.399, 4.393, -17.804], [-3.224, 5.649, -17.753], [-1.051, 1.885, -17.753], [-5.397, 1.885, -17.75], [-6.474, 3.774, -15.538], [-2.128, 3.774, -15.536], [-4.301, 0.01, -15.538], [-2.14, 6.275, -15.516], [-6.486, -1.253, -15.516], [-4.313, 2.511, -15.514], [-2.159, 1.247, -15.461], [-6.505, 1.247, -15.459], [-4.332, 5.011, -15.461], [-2.169, 6.283, -12.904], [0.004, 2.519, -12.904], [-4.342, 2.519, -12.903], [-2.166, 3.776, -11.939], [-6.512, 3.776, -11.939], [-4.339, 0.012, -11.939], [-2.174, 3.768, -9.296], [-4.347, 0.004, -9.296], [-0.001, 0.004, -9.296], [-6.52, -1.251, -8.403], [-2.174, 6.277, -8.403], [-4.347, 2.513, -8.403], [-6.519, -1.255, -5.757], [-2.173, 6.273, -5.757], [-4.346, 2.509, -5.757], [-4.346, 0.0, -4.877], [0.0, 0.0, -4.877], [-2.173, 3.764, -4.877], [-4.346, 0.0, -2.212], [0.0, 0.0, -2.212], [-2.173, 3.764, -2.212], [-6.519, -1.255, -1.332], [-2.173, 6.273, -1.332], [-4.346, 2.509, -1.332], [-6.519, -1.255, 1.332], [-2.173, 6.273, 1.332], [-4.346, 2.509, 1.332], [-4.346, 0.0, 2.212], [0.0, 0.0, 2.212], [-2.173, 3.764, 2.212], [-4.346, 0.0, 4.877], [0.0, 0.0, 4.877], [-2.173, 3.764, 4.877], [-6.519, -1.255, 5.757], [-2.173, 6.273, 5.757], [-4.346, 2.509, 5.757], [-6.492, -1.293, 8.418], [-2.132, 6.25, 8.441], [-4.327, 2.453, 8.444], [-2.146, 3.723, 9.262], [-4.289, -0.068, 9.337], [-6.455, 3.708, 9.349], [-1.097, 0.912, 11.648], [-5.665, 0.564, 11.657], [-3.439, 4.526, 11.665], [-5.481, -1.807, 12.199], [-1.06, 5.711, 14.178], [-3.23, 1.939, 14.18], [-3.27, 4.455, 14.226], [-1.045, 0.687, 14.229], [-5.414, 0.645, 14.229], [-5.426, 3.12, 14.24], [-1.133, 3.217, 14.246], [-3.226, -0.563, 14.223], [-5.443, -1.855, 14.512], [-2.154, 5.063, 16.488], [-4.33, 1.305, 16.488], [-6.506, 2.553, 16.533], [-2.161, 2.556, 16.535], [-2.151, 0.05, 16.492], [-6.499, 0.051, 16.506], [-4.327, 3.81, 16.507], [-4.32, -1.203, 16.57], [-6.524, -2.474, 16.601], [-3.244, 1.931, 18.817], [-5.41, -1.831, 18.843], [-1.069, 5.692, 18.818], [-5.418, 0.675, 18.815], [-1.072, 0.674, 18.822], [-3.244, 4.438, 18.815], [-1.074, 3.185, 18.821], [-3.241, -0.579, 18.832], [-5.418, 3.18, 18.821], [-4.328, 3.812, 21.101], [-6.502, 0.05, 21.101], [-2.156, 0.048, 21.112], [-6.506, 2.557, 21.099], [-2.159, 2.557, 21.1], [-4.332, -1.207, 21.103], [-2.158, 5.065, 21.102], [-4.332, 1.302, 21.102], [-6.506, -2.462, 21.11]]}, "structure_relaxed_in_r2scan": {"lattice_angstrom": [[0.0, 7.528, 0.0], [-6.519, -3.764, 0.0], [0.004, -3.724, 41.276]], "species": ["Si", "Si", "Si", "Mo", "Mo", "Mo", "Si", "Si", "Si", "Si", "Si", "Si", "Mo", "Mo", "Mo", "Si", "Si", "Si", "Se", "Se", "Se", "Cd", "Cd", "Cd", "Se", "Se", "Se", "Cd", "Cd", "Cd", "Se", "Se", "Se", "Cd", "Cd", "Cd", "Se", "Se", "Se", "Cd", "Cd", "Cd", "Se", "Se", "Se", "Cd", "Cd", "Cd", "Se", "Se", "Se", "Cd", "Cd", "Cd", "Se", "Se", "Se", "Cd", "Cd", "Cd", "Se", "Se", "Se", "Mo", "Si", "Si", "Mo", "Mo", "Mo", "Si", "Si", "Si", "Si", "Si", "Si", "Mo", "Mo", "Si", "Si", "Si", "Mo", "Si", "Si", "Si", "Si", "Mo", "Mo", "Mo", "Si", "Si", "Si", "Si", "Si", "Si", "Mo", "Mo", "Mo", "Si", "Si", "Si"], "cartesian_positions_angstrom": [[-1.081, 6.895, -17.821], [-3.254, 3.131, -17.818], [-5.427, -0.633, -17.821], [-1.072, 4.389, -17.845], [-3.245, 0.626, -17.847], [-5.418, 4.389, -17.847], [-3.24, 5.646, -17.815], [-1.066, 1.882, -17.815], [-5.413, 1.882, -17.813], [-6.503, 3.775, -15.583], [-2.156, 3.775, -15.581], [-4.33, 0.011, -15.583], [-2.161, 6.27, -15.578], [-6.507, -1.258, -15.578], [-4.334, 2.506, -15.578], [-2.165, 1.238, -15.547], [-6.512, 1.238, -15.545], [-4.339, 5.002, -15.547], [-2.129, 6.286, -12.84], [0.044, 2.522, -12.84], [-4.302, 2.522, -12.839], [-2.13, 3.783, -11.925], [-6.476, 3.783, -11.925], [-4.303, 0.019, -11.925], [-2.157, 3.769, -9.274], [-4.33, 0.006, -9.274], [0.016, 0.006, -9.274], [-6.505, -1.249, -8.408], [-2.159, 6.279, -8.408], [-4.332, 2.515, -8.408], [-6.519, -1.255, -5.757], [-2.173, 6.273, -5.757], [-4.346, 2.509, -5.757], [-4.346, 0.0, -4.877], [0.0, 0.0, -4.877], [-2.173, 3.764, -4.877], [-4.346, 0.0, -2.212], [0.0, 0.0, -2.212], [-2.173, 3.764, -2.212], [-6.519, -1.255, -1.332], [-2.173, 6.273, -1.332], [-4.346, 2.509, -1.332], [-6.519, -1.255, 1.332], [-2.173, 6.273, 1.332], [-4.346, 2.509, 1.332], [-4.346, 0.0, 2.212], [0.0, 0.0, 2.212], [-2.173, 3.764, 2.212], [-4.346, 0.0, 4.877], [0.0, 0.0, 4.877], [-2.173, 3.764, 4.877], [-6.519, -1.255, 5.757], [-2.173, 6.273, 5.757], [-4.346, 2.509, 5.757], [-6.49, -1.274, 8.382], [-2.108, 6.266, 8.417], [-4.315, 2.456, 8.423], [-2.137, 3.737, 9.243], [-4.273, -0.084, 9.341], [-6.419, 3.733, 9.358], [-1.122, 0.933, 11.571], [-5.654, 0.583, 11.592], [-3.555, 4.595, 11.588], [-5.546, -1.755, 12.274], [-1.07, 5.702, 14.218], [-3.229, 1.943, 14.227], [-3.276, 4.451, 14.291], [-1.031, 0.69, 14.269], [-5.415, 0.628, 14.269], [-5.425, 3.096, 14.261], [-1.136, 3.204, 14.275], [-3.211, -0.575, 14.267], [-5.438, -1.867, 14.533], [-2.157, 5.056, 16.518], [-4.33, 1.292, 16.517], [-6.503, 2.545, 16.556], [-2.154, 2.545, 16.559], [-2.146, 0.041, 16.537], [-6.496, 0.042, 16.54], [-4.321, 3.799, 16.542], [-4.316, -1.21, 16.594], [-6.521, -2.485, 16.621], [-3.236, 1.924, 18.851], [-5.404, -1.839, 18.871], [-1.061, 5.684, 18.85], [-5.413, 0.667, 18.849], [-1.069, 0.664, 18.856], [-3.239, 4.428, 18.85], [-1.074, 3.175, 18.856], [-3.242, -0.589, 18.868], [-5.418, 3.17, 18.855], [-4.32, 3.804, 21.145], [-6.494, 0.042, 21.145], [-2.148, 0.04, 21.155], [-6.5, 2.548, 21.145], [-2.153, 2.547, 21.146], [-4.326, -1.216, 21.148], [-2.159, 5.055, 21.144], [-4.333, 1.292, 21.144], [-6.506, -2.472, 21.149]]}}, {"contact_face": "(101)", "contact_strains_percent": [2.9, -6.0], "area_angstrom2": 65.4, "formula": "Cd26Mo25Se33Si43", "electron_barrier_eV": -0.14, "hole_barrier_eV": 1.56, "interface_energy_J_per_m2": 1.47, "rough_electron_barrier_at_the_opposite_face_eV": 1.12, "depth_of_the_deepest_atom_whose_bonding_differs_from_the_bulks_angstrom": 3.4, "k_mesh": [4, 4, 1], "largest_force_eV_per_angstrom": 0.114, "relaxation_settled": true, "thickest_mixed_layer_angstrom": 0.0, "contact_atoms": 68, "contact_atoms_over_3.6_angstrom_from_the_semiconductors": 43, "structure_from_the_learned_potential": {"lattice_angstrom": [[8.692, 0.0, 0.0], [-4.346, 7.528, 0.0], [2.762, -0.766, 40.033]], "species": ["Si", "Si", "Si", "Si", "Si", "Si", "Si", "Si", "Si", "Si", "Mo", "Mo", "Mo", "Mo", "Mo", "Si", "Si", "Si", "Se", "Se", "Se", "Se", "Cd", "Cd", "Se", "Se", "Se", "Se", "Cd", "Cd", "Cd", "Cd", "Se", "Se", "Se", "Se", "Cd", "Cd", "Cd", "Cd", "Se", "Se", "Se", "Se", "Cd", "Cd", "Cd", "Cd", "Se", "Se", "Se", "Se", "Cd", "Cd", "Cd", "Cd", "Se", "Se", "Se", "Se", "Cd", "Cd", "Cd", "Cd", "Se", "Se", "Se", "Se", "Cd", "Cd", "Cd", "Cd", "Se", "Se", "Se", "Se", "Se", "Mo", "Mo", "Mo", "Mo", "Mo", "Si", "Si", "Si", "Si", "Si", "Si", "Si", "Si", "Si", "Si", "Mo", "Mo", "Mo", "Mo", "Mo", "Si", "Si", "Si", "Si", "Si", "Si", "Si", "Si", "Si", "Si", "Mo", "Mo", "Mo", "Mo", "Mo", "Si", "Si", "Si", "Si", "Si", "Si", "Si", "Si", "Si", "Si", "Mo", "Mo", "Mo", "Mo", "Mo"], "cartesian_positions_angstrom": [[0.573, 5.533, -16.62], [0.58, 2.509, -16.606], [-3.771, 7.015, -16.592], [4.912, 1.009, -16.585], [4.938, 4.019, -16.558], [-1.276, 4.002, -15.61], [-1.297, 7.012, -15.577], [7.382, 1.018, -15.571], [3.051, 5.437, -15.515], [3.031, 2.624, -15.515], [1.039, 4.047, -14.72], [1.205, 1.019, -14.683], [5.561, 2.525, -14.682], [5.555, 5.511, -14.672], [1.155, 6.99, -14.628], [3.786, 1.066, -13.756], [3.818, 7.019, -13.748], [-0.622, 2.467, -13.644], [-0.592, 5.521, -13.376], [4.864, 4.028, -12.781], [2.187, 1.088, -12.199], [2.207, 6.934, -12.177], [2.264, 3.897, -11.911], [7.063, 2.068, -11.283], [6.541, 3.69, -9.294], [2.2, 3.869, -9.277], [8.669, 0.074, -9.42], [-0.001, 7.541, -9.462], [2.154, 6.442, -8.419], [4.331, 2.424, -8.442], [-2.161, 6.428, -8.486], [0.084, 2.503, -8.385], [2.173, 6.273, -5.757], [4.346, 2.509, -5.757], [-2.173, 6.273, -5.757], [0.0, 2.509, -5.757], [0.0, 0.0, -4.877], [6.519, 3.764, -4.877], [0.0, 7.528, -4.877], [2.173, 3.764, -4.877], [0.0, 0.0, -2.212], [6.519, 3.764, -2.212], [0.0, 7.528, -2.212], [2.173, 3.764, -2.212], [2.173, 6.273, -1.332], [4.346, 2.509, -1.332], [-2.173, 6.273, -1.332], [0.0, 2.509, -1.332], [2.173, 6.273, 1.332], [4.346, 2.509, 1.332], [-2.173, 6.273, 1.332], [0.0, 2.509, 1.332], [0.0, 0.0, 2.212], [6.519, 3.764, 2.212], [0.0, 7.528, 2.212], [2.173, 3.764, 2.212], [0.0, 0.0, 4.877], [6.519, 3.764, 4.877], [0.0, 7.528, 4.877], [2.173, 3.764, 4.877], [2.173, 6.273, 5.757], [4.346, 2.509, 5.757], [-2.173, 6.273, 5.757], [0.0, 2.509, 5.757], [2.138, 6.3, 8.366], [4.295, 2.65, 8.485], [-2.042, 6.208, 8.423], [-0.031, 2.458, 8.471], [8.751, -0.101, 9.042], [4.337, 0.131, 9.268], [2.088, 3.832, 9.367], [6.541, 3.744, 9.471], [0.584, 4.698, 11.54], [4.574, 6.272, 11.56], [5.447, 0.261, 11.706], [6.264, 3.306, 12.217], [1.972, 1.742, 12.217], [0.302, 6.243, 13.48], [4.639, 1.785, 13.507], [0.288, 3.206, 13.512], [0.359, 0.236, 13.531], [4.678, 4.791, 13.541], [2.772, 3.315, 14.331], [7.135, 1.69, 14.372], [2.76, 0.191, 14.388], [-1.611, 4.806, 14.434], [2.709, 6.263, 14.418], [5.229, 0.264, 15.402], [0.882, 4.732, 15.4], [-3.466, 6.276, 15.435], [5.251, 3.243, 15.458], [0.919, 1.754, 15.477], [3.378, 1.752, 16.428], [-0.971, 3.245, 16.437], [3.388, 4.767, 16.451], [7.732, 0.236, 16.452], [-0.945, 6.263, 16.468], [-2.805, 4.765, 17.438], [1.529, 6.264, 17.427], [1.545, 0.232, 17.442], [5.887, 1.739, 17.431], [1.543, 3.263, 17.433], [-0.37, 4.754, 18.43], [3.972, 6.263, 18.431], [3.977, 0.248, 18.428], [-0.368, 1.748, 18.43], [3.977, 3.252, 18.426], [2.117, 4.76, 19.437], [-2.229, 6.262, 19.45], [6.463, 0.242, 19.44], [2.117, 1.746, 19.432], [6.463, 3.251, 19.437], [4.606, 4.761, 20.442], [0.261, 6.269, 20.446], [0.261, 0.232, 20.444], [4.608, 1.744, 20.439], [0.263, 3.252, 20.44], [-1.645, 4.751, 21.446], [2.693, 6.269, 21.442], [2.697, 0.239, 21.442], [7.048, 1.752, 21.444], [2.696, 3.25, 21.431], [0.847, 4.762, 22.42], [-3.503, 6.25, 22.448], [5.193, 0.255, 22.437], [0.845, 1.737, 22.409], [5.184, 3.253, 22.417]]}, "structure_relaxed_in_r2scan": {"lattice_angstrom": [[8.692, 0.0, 0.0], [-4.346, 7.528, 0.0], [2.763, -0.804, 40.099]], "species": ["Si", "Si", "Si", "Si", "Si", "Si", "Si", "Si", "Si", "Si", "Mo", "Mo", "Mo", "Mo", "Mo", "Si", "Si", "Si", "Se", "Se", "Se", "Se", "Cd", "Cd", "Se", "Se", "Se", "Se", "Cd", "Cd", "Cd", "Cd", "Se", "Se", "Se", "Se", "Cd", "Cd", "Cd", "Cd", "Se", "Se", "Se", "Se", "Cd", "Cd", "Cd", "Cd", "Se", "Se", "Se", "Se", "Cd", "Cd", "Cd", "Cd", "Se", "Se", "Se", "Se", "Cd", "Cd", "Cd", "Cd", "Se", "Se", "Se", "Se", "Cd", "Cd", "Cd", "Cd", "Se", "Se", "Se", "Se", "Se", "Mo", "Mo", "Mo", "Mo", "Mo", "Si", "Si", "Si", "Si", "Si", "Si", "Si", "Si", "Si", "Si", "Mo", "Mo", "Mo", "Mo", "Mo", "Si", "Si", "Si", "Si", "Si", "Si", "Si", "Si", "Si", "Si", "Mo", "Mo", "Mo", "Mo", "Mo", "Si", "Si", "Si", "Si", "Si", "Si", "Si", "Si", "Si", "Si", "Mo", "Mo", "Mo", "Mo", "Mo"], "cartesian_positions_angstrom": [[0.578, 5.563, -16.617], [0.588, 2.544, -16.603], [-3.752, 7.043, -16.601], [4.931, 1.03, -16.574], [4.934, 4.048, -16.572], [-1.254, 4.04, -15.602], [-1.279, 7.047, -15.549], [7.417, 1.007, -15.553], [3.087, 5.524, -15.542], [3.047, 2.613, -15.518], [1.106, 4.085, -14.719], [1.236, 1.041, -14.666], [5.595, 2.544, -14.656], [5.58, 5.532, -14.7], [1.21, 7.018, -14.628], [3.82, 1.066, -13.71], [3.897, 7.038, -13.676], [-0.565, 2.52, -13.717], [-0.465, 5.508, -13.291], [4.596, 4.096, -12.892], [2.223, 1.035, -12.142], [2.286, 7.014, -12.123], [2.099, 3.838, -11.775], [6.654, 2.268, -11.541], [6.515, 3.67, -9.357], [2.141, 3.847, -9.185], [8.715, 0.003, -9.411], [0.013, 7.524, -9.44], [2.183, 6.46, -8.411], [4.31, 2.408, -8.43], [-2.152, 6.411, -8.467], [0.001, 2.414, -8.404], [2.173, 6.273, -5.757], [4.346, 2.509, -5.757], [-2.173, 6.273, -5.757], [0.0, 2.509, -5.757], [0.0, 0.0, -4.877], [6.519, 3.764, -4.877], [0.0, 7.528, -4.877], [2.173, 3.764, -4.877], [0.0, 0.0, -2.212], [6.519, 3.764, -2.212], [0.0, 7.528, -2.212], [2.173, 3.764, -2.212], [2.173, 6.273, -1.332], [4.346, 2.509, -1.332], [-2.173, 6.273, -1.332], [0.0, 2.509, -1.332], [2.173, 6.273, 1.332], [4.346, 2.509, 1.332], [-2.173, 6.273, 1.332], [0.0, 2.509, 1.332], [0.0, 0.0, 2.212], [6.519, 3.764, 2.212], [0.0, 7.528, 2.212], [2.173, 3.764, 2.212], [0.0, 0.0, 4.877], [6.519, 3.764, 4.877], [0.0, 7.528, 4.877], [2.173, 3.764, 4.877], [2.173, 6.273, 5.757], [4.346, 2.509, 5.757], [-2.173, 6.273, 5.757], [0.0, 2.509, 5.757], [2.164, 6.327, 8.386], [4.276, 2.657, 8.479], [-2.015, 6.248, 8.403], [-0.054, 2.488, 8.472], [8.776, -0.066, 9.065], [4.361, 0.147, 9.315], [2.079, 3.848, 9.364], [6.514, 3.79, 9.456], [0.597, 4.67, 11.571], [4.889, 6.244, 11.562], [5.516, 0.226, 11.751], [6.108, 3.292, 12.164], [1.75, 1.705, 12.132], [0.248, 6.229, 13.519], [4.661, 1.742, 13.556], [0.271, 3.21, 13.564], [0.294, 0.207, 13.562], [4.637, 4.787, 13.565], [2.768, 3.27, 14.397], [7.112, 1.698, 14.443], [2.738, 0.195, 14.436], [-1.636, 4.79, 14.492], [2.673, 6.234, 14.49], [5.229, 0.237, 15.474], [0.875, 4.714, 15.46], [-3.475, 6.263, 15.488], [5.254, 3.227, 15.509], [0.918, 1.732, 15.527], [3.372, 1.732, 16.498], [-0.97, 3.237, 16.508], [3.369, 4.743, 16.502], [7.712, 0.221, 16.511], [-0.978, 6.252, 16.516], [-2.828, 4.745, 17.492], [1.509, 6.246, 17.486], [1.522, 0.221, 17.496], [5.872, 1.73, 17.487], [1.526, 3.244, 17.486], [-0.377, 4.742, 18.488], [3.966, 6.246, 18.489], [3.97, 0.232, 18.491], [-0.374, 1.733, 18.494], [3.971, 3.233, 18.49], [2.115, 4.745, 19.496], [-2.233, 6.25, 19.502], [6.458, 0.228, 19.5], [2.114, 1.733, 19.497], [6.462, 3.238, 19.496], [4.61, 4.743, 20.499], [0.263, 6.251, 20.499], [0.262, 0.223, 20.501], [4.612, 1.734, 20.504], [0.262, 3.237, 20.502], [-1.625, 4.741, 21.504], [2.715, 6.254, 21.5], [2.714, 0.228, 21.499], [7.067, 1.736, 21.505], [2.717, 3.238, 21.495], [0.87, 4.748, 22.468], [-3.484, 6.244, 22.5], [5.207, 0.234, 22.506], [0.855, 1.73, 22.48], [5.21, 3.242, 22.47]]}}], "notes_on_the_results": {"notes": ["in cells 1, 2 and 3 the two interfaces together are rich in the semiconductor's anions, as the search could choose among a face's endings and add atoms; a real contact with fewer to draw on could have another barrier", "at electron barriers under 0.16 eV the Fermi level is inside r²SCAN's own conduction band, whose electrons may hold the barrier up", "the search could add or remove atoms at the chemical potentials given, as if from a reservoir, and the interface energy includes what that gained; had the two crystals been their only source, with pure elements left over, the same cells would give 2.39 J/m², or less if those elements reacted in turn", "the calculated gap is 0.2 to 0.4 eV narrower than the measured one"]}, "run_times": ["structure search with the learned potential PET-MAD, 3 runs (100 to 201 atoms): 566 to 1,072 s each on 16 vCPUs (AMD EPYC).", "r²SCAN relaxation in our DFT code, 3 runs (100 to 201 atoms): 212 to 641 s each on 16 vCPUs (AMD EPYC, Intel Xeon).", "r²SCAN single point in our DFT code (201 atoms): 410 s on 60 vCPUs (AMD EPYC).", "r²SCAN single point in our DFT code, 2 runs (100 to 127 atoms): 126 to 537 s each on 16 vCPUs (AMD EPYC, Intel Xeon)."]}